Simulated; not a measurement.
{"formula": "ZnGa4", "space_group": "Fmmm", "property": "relaxed structure and formation energy", "method": {"name": "r²SCAN", "program": "dft", "known_error": "On alloys and other crystals with few anions or none in our tests, it missed measured formation enthalpies by 0.05 eV per atom and volumes by 1.5% on average. Its competing phases and elements may have used any of our builds. Put on one zero, their energies agreed within 0.13 meV per atom in nine of ten, but about one magnetic run in fifty ended in another state."}, "notes": ["A learned potential took the relaxation's first steps, and DFT finished it. No distortion of lower symmetry was looked for, except any that an order of spins or orbitals brings, so the crystal may be unstable against one.", "The hull is built from a list of measured and predicted phases of these elements, in the same method. Most of those were relaxed by a learned potential and then loosely by DFT, which in a few left the potential's cell as it was.", "The states at the Fermi level are averaged over about 0.1 eV.", "A label such as Ga1 counts that element's sites, in the structure's order.", "The formation energy is relative to hcp Zn and α-Ga."], "structure": {"cell": {"a": 2.694, "b": 5.188, "c": 25.08}, "sites": [["Zn", "4a", 0, 0, 0], ["Ga", "8i", 0, 0, 0.1984], ["Ga", "8i", 0, 0, 0.4042]], "relaxed_in": "r²SCAN", "before_relaxation": {"source": "a calculated one from the Alexandria database", "space_group": "Fmmm", "cell": {"a": 2.929, "b": 4.931, "c": 25.325}, "sites": [["Zn", "4a", 0, 0, 0], ["Ga", "8i", 0, 0, 0.1976], ["Ga", "8i", 0, 0, 0.4042]]}}, "values": {"formation_energy_eV_per_atom": 0.148, "energy_above_hull_meV_per_atom": 148, "cohesive_energy_eV_per_atom": 2.42, "band_gap_eV": 0.0, "states_at_fermi_level_per_eV_per_atom": 0.37, "unenhanced_sommerfeld_coefficient_mJ_per_K2_per_mol_of_atoms": 0.86, "density_g_per_cm3": 6.52, "volume_Å3_per_atom": 17.52, "magnetic_order": "none", "dimensions_of_bonding": 3, "is_polar": false, "nearest_neighbours_Å": {"Ga–Ga": 2.69, "Zn–Zn": 2.69}, "neighbours": {"Zn": "6 Zn (2 at 2.69 and 4 at 2.92 Å) and 4 Ga at 2.75 Å", "Ga1": "10 Ga (2 at 2.69, 2 at 2.90 and 6 at 2.92 Å)", "Ga2": "8 Ga (2 at 2.69, 2 at 2.90 and 4 at 2.92 Å) and 2 Zn at 2.75 Å"}, "lowest_mixture_of_other_formulas": [{"formula": "Ga", "share_of_atoms": 0.8}, {"formula": "Zn", "share_of_atoms": 0.2}], "energy_above_that_mixture_meV_per_atom": 148}, "notes_on_the_results": {"notes": ["Another structure of this formula, one from Alexandria in space group P4/mcc, lies 32 meV per atom below the crystal. That structure has a formation energy of 0.116 eV per atom and 17.5 Å³ per atom, and is listed with 10 atoms in its primitive cell. On its own mesh of k-points, that structure's gap is zero in r²SCAN.", "No moments survive from a start with parallel spins."]}, "run_times": {"relaxation_and_ground_state": ["The learned potential PET-MAD, first guess at the structure, which DFT may not use (5 atoms): 11 s on 4 vCPUs (Intel Xeon).", "r²SCAN single point, 3 runs (5 atoms): from 8 s (640 k-points, light settings) to 15 s (640 k-points, spin-polarised, light settings) on 4 vCPUs, summing to 35 s.", "r²SCAN relaxation, 2 runs (5 atoms): 15 s (810 k-points, 17 steps) and 22 s (1,280 k-points, 11 steps) on 16 vCPUs.", "r²SCAN single point with band energies (5 atoms, 810 k-points, bands at 514 k-points): 9 s on 16 vCPUs (AMD EPYC).", "Together these used 15 vCPU-minutes."]}}